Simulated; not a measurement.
{"series": "CHCC* → CH* + C2*, on the clean faces of conductors", "what_changes": "the face", "about": "These values are gathered from the members' own records, and the series may have further members that aren't given here. A pair of members is compared in the methods that have both. The methods disagree on it if two put it in opposite orders, each by more than any stated margin, and it's otherwise too close to tell if one is within that margin. Signs are counted likewise. A percentage is null where the mean size is within the margin. Agreement between methods doesn't show that they're right.", "quantities": [{"quantity": "the reaction's energy, in eV", "methods_and_checks": ["Plane-wave PAW DFT. rev-vdW-DF2 made the structures and vibrations, from starts that learned potentials proposed, and r²SCAN+rVV10, optB88-vdW and RPBE are single points on those structures. optB88-vdW is close kin to rev-vdW-DF2, so their agreement shows little, and RPBE has no dispersion, so it binds large fragments too weakly. A star marks what is adsorbed. Each fragment is alone in its cell on a clean face, where a film that grows is crowded and rough. Energies are electronic, with no zero-point energy unless they say so. Against 9 binding energies of H, O and small molecules on Ru, Rh and Ir, derived from measurements, the mean absolute error was 0.33 eV (29% of the mean size) in rev-vdW-DF2, 0.49 (43%) in r²SCAN+rVV10, 0.33 (29%) in optB88-vdW and 0.29 (25%) in RPBE. In rev-vdW-DF2, all of them were too strong. RPBE's error is mostly that of NH₃ and two alkanes, which it binds too weakly or not at all. In rev-vdW-DF2, 7 differences between them of over 0.2 eV (0.61 on average) were 25% off, and 100% had the right sign. So rev-vdW-DF2 missed our pass mark (0.2 eV and 25%, with differences under 50% off and 85% right in sign). Trends between faces are barely tested. No measured case had a halogen, a precursor or a large ligand, or was on Mo or a compound."], "members": [{"member": "Al₃Ta(110)", "rev-vdW-DF2": 1.35, "r²SCAN+rVV10": 1.54, "optB88-vdW": 1.29, "RPBE": 1.46}, {"member": "Al₃Ti(110)", "rev-vdW-DF2": 0.71, "r²SCAN+rVV10": 0.78, "optB88-vdW": 0.69, "RPBE": 0.91}, {"member": "C49-TiSi₂(021)", "rev-vdW-DF2": 0.15, "r²SCAN+rVV10": 0.05, "optB88-vdW": 0.21, "RPBE": 0.09}, {"member": "Co(0001)", "rev-vdW-DF2": 0.15, "r²SCAN+rVV10": 0.31, "optB88-vdW": 0.1, "RPBE": 0.17}, {"member": "CoAl(110)", "note": "C2* had the program's warning on its electronic state: unconfirmed nonmagnetic state.", "rev-vdW-DF2": -0.06, "r²SCAN+rVV10": -0.04, "optB88-vdW": -0.09, "RPBE": -0.08}, {"member": "CoSi(100)", "rev-vdW-DF2": 0.52, "r²SCAN+rVV10": 0.3, "optB88-vdW": 0.51, "RPBE": 0.55}, {"member": "CoSi₂(110)", "rev-vdW-DF2": 0.5, "r²SCAN+rVV10": 0.31, "optB88-vdW": 0.46, "RPBE": 0.43}, {"member": "CoSi₂(111)", "rev-vdW-DF2": 0.94, "r²SCAN+rVV10": 0.87, "optB88-vdW": 0.83, "RPBE": 0.93}, {"member": "Cu(111)", "rev-vdW-DF2": 1.08, "r²SCAN+rVV10": 0.94, "optB88-vdW": 1.08, "RPBE": 1.1}, {"member": "D0₂₃-ZrAl₃(110)", "rev-vdW-DF2": 0.52, "r²SCAN+rVV10": 0.45, "optB88-vdW": 0.46, "RPBE": 0.62}, {"member": "IrAl(110)", "rev-vdW-DF2": -0.23, "r²SCAN+rVV10": -0.42, "optB88-vdW": -0.18, "RPBE": -0.27}, {"member": "IrSi(011)", "rev-vdW-DF2": 0.92, "r²SCAN+rVV10": 0.99, "optB88-vdW": 0.82, "RPBE": 0.88}, {"member": "Mo(110)", "rev-vdW-DF2": -0.85, "r²SCAN+rVV10": -0.97, "optB88-vdW": -0.89, "RPBE": -0.89}, {"member": "Mo(321)", "rev-vdW-DF2": -0.21, "r²SCAN+rVV10": -0.28, "optB88-vdW": -0.16, "RPBE": -0.09}, {"member": "NbSi₂(10-12)", "note": "CHCC* moves an atom of the slab by 1.02 Å, so it doesn't simply lie on the face as that was cut.", "rev-vdW-DF2": 0.43, "r²SCAN+rVV10": 0.39, "optB88-vdW": 0.46, "RPBE": 0.4}, {"member": "Ni(111)", "rev-vdW-DF2": 0.22, "r²SCAN+rVV10": 0.19, "optB88-vdW": 0.23, "RPBE": 0.25}, {"member": "NiAl(110)", "rev-vdW-DF2": 0.08, "r²SCAN+rVV10": 0.04, "optB88-vdW": 0.02, "RPBE": 0.15}, {"member": "NiSi₂(111)", "rev-vdW-DF2": 1.01, "r²SCAN+rVV10": 1.09, "optB88-vdW": 0.93, "RPBE": 1.02}, {"member": "RhAl(110)", "rev-vdW-DF2": 0.23, "r²SCAN+rVV10": 0.1, "optB88-vdW": 0.21, "RPBE": 0.3}, {"member": "Ru(0001)", "rev-vdW-DF2": -0.22, "r²SCAN+rVV10": -0.32, "optB88-vdW": -0.2, "RPBE": -0.18}, {"member": "Ru(10-15)", "rev-vdW-DF2": -0.59, "r²SCAN+rVV10": -0.72, "optB88-vdW": -0.48, "RPBE": -0.44}, {"member": "RuAl(100)", "rev-vdW-DF2": 0.93, "r²SCAN+rVV10": 0.76, "optB88-vdW": 1.01, "RPBE": 1.07}, {"member": "ScSi(010)", "rev-vdW-DF2": 0.28, "r²SCAN+rVV10": 0.22, "optB88-vdW": 0.27, "RPBE": 0.32}, {"member": "TaSi₂(10-12)", "note": "CHCC* moves an atom of the slab by 1.01 Å, so it doesn't simply lie on the face as that was cut.", "rev-vdW-DF2": 0.4, "r²SCAN+rVV10": 0.45, "optB88-vdW": 0.38, "RPBE": 0.34}, {"member": "Ti₅Si₃(0001)", "note": "CHCC* has no spin in r²SCAN+rVV10, which would make the slab a stronger magnet. Its energy includes rev-vdW-DF2's change with spin less the clean slab's, of -0.01 eV. CHCC* had the program's warning on its electronic state: unconfirmed state. CH* has no spin in r²SCAN+rVV10, which would make the slab a stronger magnet. Its energy includes rev-vdW-DF2's change with spin less the clean slab's, of -0.02 eV. CH* had the program's warning on its electronic state: unconfirmed state. C2* has no spin in r²SCAN+rVV10, which would make the slab a stronger magnet. Its energy includes rev-vdW-DF2's change with spin less the clean slab's, of -0.02 eV. C2* had the program's warning on its electronic state: unconfirmed state. C2* has an atom of C sunk below the slab's outer ones, and lies 0.93 eV in rev-vdW-DF2 under its lowest pose without that. Sites under a face weren't sought, so another face's or fragment's may have been missed.", "rev-vdW-DF2": -1.58, "r²SCAN+rVV10": -1.66, "optB88-vdW": -1.55, "RPBE": -1.19}, {"member": "W(110)", "rev-vdW-DF2": -1.25, "r²SCAN+rVV10": -1.45, "optB88-vdW": -1.28, "RPBE": -1.31}, {"member": "tetragonal MoSi₂(110)", "rev-vdW-DF2": -0.93, "r²SCAN+rVV10": -1.11, "optB88-vdW": -0.85, "RPBE": -0.87}, {"member": "tetragonal MoSi₂(112)", "note": "CH* moves distant atoms of the slab by up to 0.46 Å, so its energy may include a change of the face itself.", "rev-vdW-DF2": 0.83, "r²SCAN+rVV10": 0.86, "optB88-vdW": 0.8, "RPBE": 0.96}, {"member": "δ-Ni₂Si(100)", "rev-vdW-DF2": 0.44, "r²SCAN+rVV10": 0.44, "optB88-vdW": 0.47, "RPBE": 0.47}, {"member": "ε-TaN(10-11)", "rev-vdW-DF2": -0.74, "r²SCAN+rVV10": -0.88, "optB88-vdW": -0.73, "RPBE": -0.65}, {"member": "η₂-CuAl(001)", "rev-vdW-DF2": 0.53, "r²SCAN+rVV10": 0.31, "optB88-vdW": 0.52, "RPBE": 0.58}, {"member": "θ-CuAl₂(001)", "note": "CHCC* moves an atom of the slab by 0.84 Å, so it doesn't simply lie on the face as that was cut.", "rev-vdW-DF2": -0.11, "r²SCAN+rVV10": -0.08, "optB88-vdW": -0.11, "RPBE": 0.03}, {"member": "θ-CuAl₂(101)", "note": "CHCC* moves an atom of the slab by 0.82 Å, so it doesn't simply lie on the face as that was cut. C2* moves an atom of the slab by 0.76 Å, so it doesn't simply lie on the face as that was cut.", "rev-vdW-DF2": 0.94, "r²SCAN+rVV10": 0.86, "optB88-vdW": 0.87, "RPBE": 1.16}], "agreement": {"margin": 0.05, "all methods but RPBE": {"on_each_member's_sign": {"agree": 30, "disagree": 0, "too_close_to_tell": 3}, "on_each_pair's_order": {"agree": 474, "disagree": 21, "too_close_to_tell": 33}}, "all methods": {"on_each_member's_sign": {"agree": 29, "disagree": 0, "too_close_to_tell": 4}, "on_each_pair's_order": {"agree": 463, "disagree": 27, "too_close_to_tell": 38}}, "r²SCAN+rVV10 against rev-vdW-DF2": {"on_each_member's_sign": {"agree": 30, "disagree": 0, "too_close_to_tell": 3}, "on_each_pair's_order": {"agree": 480, "disagree": 14, "too_close_to_tell": 34}, "mean_difference": -0.0627, "mean_absolute_difference_as_percent_of_the_mean_size": 17.4, "mean_absolute_difference_in_changes_between_members_as_percent_of_their_mean_size": 15.4}, "optB88-vdW against rev-vdW-DF2": {"on_each_member's_sign": {"agree": 32, "disagree": 0, "too_close_to_tell": 1}, "on_each_pair's_order": {"agree": 491, "disagree": 1, "too_close_to_tell": 36}, "mean_difference": -0.00879, "mean_absolute_difference_as_percent_of_the_mean_size": 7.1, "mean_absolute_difference_in_changes_between_members_as_percent_of_their_mean_size": 7.6}, "RPBE against rev-vdW-DF2": {"on_each_member's_sign": {"agree": 32, "disagree": 0, "too_close_to_tell": 1}, "on_each_pair's_order": {"agree": 488, "disagree": 5, "too_close_to_tell": 35}, "mean_difference": 0.0555, "mean_absolute_difference_as_percent_of_the_mean_size": 13.5, "mean_absolute_difference_in_changes_between_members_as_percent_of_their_mean_size": 13.3}}}, {"quantity": "the barrier, as the rise from the reactants to the highest of them, the top and the products, in eV", "methods_and_checks": ["Plane-wave PAW DFT. rev-vdW-DF2 made the structures and vibrations, from starts that learned potentials proposed, and r²SCAN+rVV10, optB88-vdW and RPBE are single points on those structures. optB88-vdW is close kin to rev-vdW-DF2, so their agreement shows little, and RPBE has no dispersion, so it binds large fragments too weakly. A star marks what is adsorbed. Each fragment is alone in its cell on a clean face, where a film that grows is crowded and rough. Energies are electronic, with no zero-point energy unless they say so. Against 15 barriers of small molecules on Ru, Rh, Ir and NiAl, derived from measurements (three are those of functionals that match molecular beams, one of them RPBE), the mean absolute error was 0.41 eV (46% of the mean size) in rev-vdW-DF2, 0.50 (55%) in r²SCAN+rVV10, 0.35 (39%) in optB88-vdW and 0.16 (18%) in RPBE. On average rev-vdW-DF2 put the 7 from the gas 0.56 eV (77%) too low, the 5 splittings on the surface 0.29 eV (31%) too low and the 3 recombinations 0.28 eV (22%) too high. In rev-vdW-DF2, 29 differences between them of over 0.2 eV (0.87 on average) were 58% off, and 86% had the right sign. So rev-vdW-DF2 missed our pass mark (0.2 eV and 25%, with differences under 50% off and 85% right in sign). RPBE met it. Trends between faces are barely tested. No measured case had a halogen, a precursor or a large ligand, or was on Mo or a silicide."], "members": [{"member": "Al₃Ta(110)", "rev-vdW-DF2": 2.01, "r²SCAN+rVV10": 2.09, "optB88-vdW": 1.98, "RPBE": 2.07}, {"member": "Al₃Ti(110)", "rev-vdW-DF2": 1.68, "r²SCAN+rVV10": 1.76, "optB88-vdW": 1.64, "RPBE": 1.75}, {"member": "C49-TiSi₂(021)", "rev-vdW-DF2": 1.49, "r²SCAN+rVV10": 1.68, "optB88-vdW": 1.51, "RPBE": 1.6}, {"member": "Co(0001)", "rev-vdW-DF2": 1.06, "r²SCAN+rVV10": 1.14, "optB88-vdW": 1.03, "RPBE": 1.09}, {"member": "CoAl(110)", "note": "C2* had the program's warning on its electronic state: unconfirmed nonmagnetic state. The top has a moment, but r²SCAN+rVV10 would make the whole slab a magnet. So that method ran without spin, and its energy includes rev-vdW-DF2's change with spin, of -0.00 eV. ", "rev-vdW-DF2": 0.77, "r²SCAN+rVV10": 0.78, "optB88-vdW": 0.81, "RPBE": 0.68}, {"member": "CoSi(100)", "rev-vdW-DF2": 1.62, "r²SCAN+rVV10": 1.6, "optB88-vdW": 1.65, "RPBE": 1.75}, {"member": "CoSi₂(110)", "rev-vdW-DF2": 1.64, "r²SCAN+rVV10": 1.75, "optB88-vdW": 1.6, "RPBE": 1.61}, {"member": "CoSi₂(111)", "rev-vdW-DF2": 1.37, "r²SCAN+rVV10": 1.46, "optB88-vdW": 1.24, "RPBE": 1.28}, {"member": "Cu(111)", "rev-vdW-DF2": 1.77, "r²SCAN+rVV10": 1.73, "optB88-vdW": 1.8, "RPBE": 1.83}, {"member": "D0₂₃-ZrAl₃(110)", "rev-vdW-DF2": 1.51, "r²SCAN+rVV10": 1.61, "optB88-vdW": 1.51, "RPBE": 1.7}, {"member": "IrAl(110)", "rev-vdW-DF2": 0.86, "r²SCAN+rVV10": 0.77, "optB88-vdW": 0.95, "RPBE": 0.83}, {"member": "IrSi(011)", "rev-vdW-DF2": 1.5, "r²SCAN+rVV10": 1.57, "optB88-vdW": 1.47, "RPBE": 1.51}, {"member": "Mo(110)", "rev-vdW-DF2": 0.48, "r²SCAN+rVV10": 0.49, "optB88-vdW": 0.47, "RPBE": 0.48}, {"member": "Mo(321)", "rev-vdW-DF2": 0.76, "r²SCAN+rVV10": 0.8, "optB88-vdW": 0.9, "RPBE": 0.95}, {"member": "NbSi₂(10-12)", "note": "CHCC* moves an atom of the slab by 1.02 Å, so it doesn't simply lie on the face as that was cut.", "rev-vdW-DF2": 1.38, "r²SCAN+rVV10": 1.42, "optB88-vdW": 1.39, "RPBE": 1.39}, {"member": "Ni(111)", "rev-vdW-DF2": 1.14, "r²SCAN+rVV10": 1.2, "optB88-vdW": 1.19, "RPBE": 1.21}, {"member": "NiAl(110)", "rev-vdW-DF2": 1.33, "r²SCAN+rVV10": 1.33, "optB88-vdW": 1.35, "RPBE": 1.34}, {"member": "NiSi₂(111)", "note": "The top moves an atom of the slab by 1.04 Å, so it doesn't simply lie on the face as that was cut. ", "rev-vdW-DF2": 1.95, "r²SCAN+rVV10": 2.09, "optB88-vdW": 1.89, "RPBE": 2.04}, {"member": "RhAl(110)", "rev-vdW-DF2": 1.34, "r²SCAN+rVV10": 1.37, "optB88-vdW": 1.44, "RPBE": 1.35}, {"member": "Ru(0001)", "note": "The C–C distance is already 2.22 Å in the minimum before this saddle, which is past what counts as a bond.", "rev-vdW-DF2": 1.0, "r²SCAN+rVV10": 1.02, "optB88-vdW": 1.01, "RPBE": 1.01}, {"member": "Ru(10-15)", "rev-vdW-DF2": 1.07, "r²SCAN+rVV10": 1.1, "optB88-vdW": 1.13, "RPBE": 1.18}, {"member": "RuAl(100)", "rev-vdW-DF2": 1.91, "r²SCAN+rVV10": 1.86, "optB88-vdW": 2.05, "RPBE": 2.18}, {"member": "ScSi(010)", "rev-vdW-DF2": 1.37, "r²SCAN+rVV10": 1.41, "optB88-vdW": 1.41, "RPBE": 1.49}, {"member": "TaSi₂(10-12)", "note": "CHCC* moves an atom of the slab by 1.01 Å, so it doesn't simply lie on the face as that was cut.", "rev-vdW-DF2": 1.44, "r²SCAN+rVV10": 1.47, "optB88-vdW": 1.46, "RPBE": 1.45}, {"member": "Ti₅Si₃(0001)", "note": "CHCC* has no spin in r²SCAN+rVV10, which would make the slab a stronger magnet. Its energy includes rev-vdW-DF2's change with spin less the clean slab's, of -0.01 eV. CHCC* had the program's warning on its electronic state: unconfirmed state. CH* has no spin in r²SCAN+rVV10, which would make the slab a stronger magnet. Its energy includes rev-vdW-DF2's change with spin less the clean slab's, of -0.02 eV. CH* had the program's warning on its electronic state: unconfirmed state. C2* has no spin in r²SCAN+rVV10, which would make the slab a stronger magnet. Its energy includes rev-vdW-DF2's change with spin less the clean slab's, of -0.02 eV. C2* had the program's warning on its electronic state: unconfirmed state. C2* has an atom of C sunk below the slab's outer ones, and lies 0.93 eV in rev-vdW-DF2 under its lowest pose without that. Sites under a face weren't sought, so another face's or fragment's may have been missed. The top has no spin in r²SCAN+rVV10, which would make the slab a stronger magnet. Its energy includes rev-vdW-DF2's change with spin less the clean slab's, of -0.01 eV. The top had the program's warning on its electronic state: unconfirmed state.", "rev-vdW-DF2": 1.44, "r²SCAN+rVV10": 1.5, "optB88-vdW": 1.38, "RPBE": 1.48}, {"member": "W(110)", "rev-vdW-DF2": 0.34, "r²SCAN+rVV10": 0.34, "optB88-vdW": 0.33, "RPBE": 0.34}, {"member": "tetragonal MoSi₂(110)", "note": "On a rigid slab the saddle has no imaginary mode, so its lowest one is left out of the rates. ", "rev-vdW-DF2": 1.28, "r²SCAN+rVV10": 1.34, "optB88-vdW": 1.42, "RPBE": 1.38}, {"member": "tetragonal MoSi₂(112)", "note": "CH* moves distant atoms of the slab by up to 0.46 Å, so its energy may include a change of the face itself. The top moves distant atoms of the slab by up to 0.53 Å, so its energy may include a change of the face itself. ", "rev-vdW-DF2": 2.1, "r²SCAN+rVV10": 2.21, "optB88-vdW": 2.14, "RPBE": 2.35}, {"member": "δ-Ni₂Si(100)", "rev-vdW-DF2": 1.44, "r²SCAN+rVV10": 1.48, "optB88-vdW": 1.47, "RPBE": 1.51}, {"member": "ε-TaN(10-11)", "rev-vdW-DF2": 1.21, "r²SCAN+rVV10": 1.27, "optB88-vdW": 1.31, "RPBE": 1.3}, {"member": "η₂-CuAl(001)", "note": "The top moves an atom of the slab by 1.47 Å, so it doesn't simply lie on the face as that was cut. ", "r²SCAN+rVV10": 1.98, "optB88-vdW": 1.95, "RPBE": 2.11}, {"member": "θ-CuAl₂(001)", "note": "CHCC* moves an atom of the slab by 0.84 Å, so it doesn't simply lie on the face as that was cut.", "rev-vdW-DF2": 1.29, "r²SCAN+rVV10": 1.26, "optB88-vdW": 1.36, "RPBE": 1.5}, {"member": "θ-CuAl₂(101)", "note": "CHCC* moves an atom of the slab by 0.82 Å, so it doesn't simply lie on the face as that was cut. C2* moves an atom of the slab by 0.76 Å, so it doesn't simply lie on the face as that was cut. The top moves an atom of the slab by 1.16 Å, so it doesn't simply lie on the face as that was cut.", "rev-vdW-DF2": 1.42, "r²SCAN+rVV10": 1.37, "optB88-vdW": 1.37, "RPBE": 1.56}]}]}